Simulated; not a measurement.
{"formula": "CoTa2O6", "space_group": "P4_2/mnm", "property": "the electronic and static permittivities, Born charges and optical vibrations at Γ", "method": {"name": "the dielectric response, starting from the crystal as relaxed in RPBE", "program": "our DFT code", "run_in": "RPBE", "as_run": ["Our DFT code calculated the response to a field and the vibrations at Γ by perturbation theory in RPBE, for the relaxed crystal, in its magnetic order and averaged over that order's domains."], "by_quantity": ["birefringence: RPBE, of the electrons alone, at long wavelengths; in size", "refractive index: RPBE, of the electrons alone, at long wavelengths"], "in_general": "Perturbation theory gives the electronic permittivity and, except in most magnets, the Born charges. Where it can't take the ground state's functional, another stands in. Harmonic vibrations give the ions' part. Against measurements, r²SCAN's electronic permittivity was typically 5% off (HSE06's 2%), at worst 31% high or 66% low, and the top frequency 3%. Across 120 crystals, r²SCAN's static permittivity was typically 4% off below 20, and 21% above. Our DFT code gives the electrons' response and force constants. A repeat uses VASP. Our own scripts take slopes where runs give only forces or Berry phases, impose symmetry and sum rules, find the modes, and apply Gonze and Lee's formulas.", "caveats": ["In our tests r²SCAN's ε∞ was 7% above measurement in GaAs, but 29% in Cu₂O, whose band edge has d states."]}, "notes": ["Our DFT code calculated the response to a field and the vibrations at Γ by perturbation theory in RPBE, for the relaxed crystal, in its magnetic order and averaged over that order's domains."], "caution": "Some of these results are doubtful; see the notes after them.", "values": {"electronic_permittivity": 6.4, "static_permittivity": 42.4, "refractive_index": 2.53, "birefringence": 0.089, "lowest_optical_vibration_at_Γ_in_cm⁻¹": 19, "highest_vibration_at_Γ_without_the_longitudinal_shift_in_cm⁻¹": 823, "highest_vibration_at_Γ_with_the_longitudinal_shift_in_cm⁻¹": 823}, "structure": {"cell": {"a": 4.847, "c": 9.191}, "sites": [["Co", "2a", 0, 0, 0], ["Ta", "4e", 0, 0, 0.3297], ["O", "4f", 0.3128, 0.3128, 0], ["O", "8j", 0.2943, 0.2943, 0.3231]], "relaxed_in": "RPBE", "starting_structure": "a measured one from the Crystallography Open Database"}, "notes_on_the_results": {"notes": ["Electronic permittivity ε∞, with the ions held: 6.25 in the plane of a and b and 6.70 along c, with a mean of 6.40. Well below the gap and above the vibrations, the mean gives a refractive index of 2.530, and the birefringence is 0.089, with the higher index for a field along c. In RPBE, whose gaps are usually too narrow, the least direct gap is only 0.78 eV, so the index and the figures that follow from it may be too large. In our tests r²SCAN's ε∞ was 7% above measurement in GaAs, but 29% in Cu₂O, whose band edge has d states.", "Born charges in e, as means over directions: Co +2.35 (principal values +1.87, +2.05 and +3.14), Ta +7.56 (principal values +6.33, +8.18 and +8.18), O1 −2.82 (principal values −4.04, −3.19 and −1.22), O2 −2.96 (principal values −5.38, −2.24 and −1.27).", "Static permittivity, with the ions free and the cell held: 43.5 in the plane of a and b and 40.3 along c, with a mean of 42.4. Of the 36.0 that the ions add to the mean, 15.1 comes from the vibration at 187 cm⁻¹ (kinetic energy 48% Ta and 44% O), 11.0 from that at 244 cm⁻¹ (81% O and 17% Ta) and 3.54 from that at 224 cm⁻¹ (50% O, 32% Ta and 18% Co). The lowest vibration that adds 0.1 or more is at 112 cm⁻¹ (75% Co and 22% Ta), and adds 1.19. The polar vibrations' mean frequency, weighted by what each adds and taken over inverse squares, is 203 cm⁻¹.", "Optical vibrations at Γ, without the longitudinal shift, run from 19 to 823 cm⁻¹, and number 51. The lowest one's kinetic energy is 99% Ta, and the highest one's 99% O. With the field that a long polar wave brings, the polar vibrations reach 809 cm⁻¹ at most, so the highest frequency is still the 823 of one that isn't polar.", "The lowest frequency is too near zero to tell whether the crystal would distort, since for such a vibration a real one under 20 cm⁻¹ can't be told from an imaginary one."], "on_the_method": {"caveats": ["In RPBE, whose gaps are usually too narrow, the least direct gap is only 0.78 eV, so the index and the figures that follow from it may be too large.", "The lowest frequency is too near zero to tell whether the crystal would distort, since for such a vibration a real one under 20 cm⁻¹ can't be told from an imaginary one."]}}, "run_times": {"this_calculation": ["Our DFT code, RPBE DFPT Γ-point phonons, permittivity and Born charges with their ground state (36 atoms, 90 k-points, 360-point k-mesh for the field's response in a reduced basis, spin-polarised): 2.0 h on 32 vCPUs (Intel Xeon)."]}}